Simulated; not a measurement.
{"formula": "Ti2Rh2In", "space_group": "P4/mbm", "property": "relaxed structure and formation energy", "method": {"name": "r²SCAN", "program": "dft", "known_error": "On alloys and other crystals with few anions or none in our tests, it missed measured formation enthalpies by 0.05 eV per atom and volumes by 1.5% on average. Its competing phases and elements may have used any of our builds. Put on one zero, their energies agreed within 0.13 meV per atom in nine of ten, but about one magnetic run in fifty ended in another state."}, "notes": ["A learned potential took the relaxation's first steps, and DFT finished it. No distortion of lower symmetry was looked for, except any that an order of spins or orbitals brings, so the crystal may be unstable against one.", "The hull is built from a list of measured and predicted phases of these elements, in the same method. Most of those were relaxed by a learned potential and then loosely by DFT, which in a few left the potential's cell as it was.", "In our tests the cohesive energies of 22 transition metals missed by 0.4 eV per atom on average, and a compound carries its elements' errors in proportion.", "The states at the Fermi level are averaged over about 0.1 eV.", "The formation energy is relative to ω-Ti (lower in r²SCAN than its usual form), fcc Rh and tetragonal In.", "Our list of phases has no other structure of this formula, so none was compared."], "values": {"formation_energy_eV_per_atom": -0.687, "energy_above_hull_meV_per_atom": 24, "cohesive_energy_eV_per_atom": 5.22, "band_gap_eV": 0.0, "states_at_fermi_level_per_eV_per_atom": 0.77, "unenhanced_sommerfeld_coefficient_mJ_per_K2_per_mol_of_atoms": 1.82, "density_g_per_cm3": 8.5, "volume_Å3_per_atom": 16.27, "magnetic_order": "none", "dimensions_of_bonding": 3, "is_polar": false, "nearest_neighbours_Å": {"Ti–Rh": 2.61, "Rh–In": 2.88}, "neighbours": {"Ti": "6 Rh (2 at 2.61 and 4 at 2.65 Å), 2 Ti at 2.98 Å and 4 In at 3.15 Å", "Rh": "6 Ti (2 at 2.61 and 4 at 2.65 Å), 3 Rh (1 at 2.79 and 2 at 2.98 Å) and 2 In at 2.88 Å", "In": "4 Rh at 2.88 Å, 2 In at 2.98 Å and 8 Ti at 3.15 Å"}, "lowest_mixture_of_other_formulas": [{"formula": "Ti2Rh3In2", "space_group": "R-3m", "share_of_atoms": 0.7, "formation_energy_eV_per_atom": -0.731, "structure_is_from": "Alexandria"}, {"formula": "Ti2Rh", "space_group": "I4/mmm", "share_of_atoms": 0.3, "formation_energy_eV_per_atom": -0.667, "structure_is_from": "the Materials Project"}], "energy_above_that_mixture_meV_per_atom": 24}, "structure": {"cell": {"a": 7.385, "c": 2.983}, "sites": [["Ti", "4g", 0.1613, 0.6613, 0], ["Rh", "4h", 0.3665, 0.8665, 0.5], ["In", "2b", 0, 0, 0.5]], "relaxed_in": "r²SCAN", "before_relaxation": {"source": "a calculated one from the Open Quantum Materials Database", "space_group": "P4/mbm", "cell": {"a": 7.419, "c": 2.994}, "sites": [["Ti", "4g", 0.1612, 0.6612, 0], ["Rh", "4h", 0.367, 0.867, 0.5], ["In", "2b", 0, 0, 0.5]]}}, "notes_on_the_results": {"notes": ["The relaxed crystal is itself among the listed phases, one from OQMD.", "No lower state came from starting with parallel or opposed spins."]}, "run_times": {"relaxation_and_ground_state": ["The learned potential PET-MAD, first guess at the structure, which DFT may not use (10 atoms): 16 s on 4 vCPUs (AMD EPYC).", "r²SCAN single point, 10 runs: from 8 s (10 atoms, 192 k-points, light settings) to 28 s (20 atoms, 96 k-points, spin-polarised, light settings) on 4 vCPUs (AMD EPYC), summing to 3.0 min.", "r²SCAN single point (20 atoms, 96 k-points, spin-polarised, light settings): 12 s on 16 vCPUs (AMD EPYC).", "r²SCAN relaxation (10 atoms, 224 k-points, 5 steps): 19 s on 4 vCPUs (AMD EPYC).", "r²SCAN relaxation (10 atoms, 550 k-points, 3 steps): 12 s on 16 vCPUs (AMD EPYC).", "r²SCAN single point with band energies (10 atoms, 288 k-points, bands at 158 k-points): 9 s on 16 vCPUs (AMD EPYC).", "Together these used 23 vCPU-minutes."]}}